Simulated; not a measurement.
{"material": "amorphous Al₅₀B₅₀ oxynitride with 23% N", "family": "silicate glasses and oxynitrides", "design": {"base": "Al", "second": "B", "second_percent": 50, "third": null, "third_percent": 0, "fourth": null, "fourth_percent": 0, "nitrogen": 23}, "nominal_atomic_percent": {"Al": 21.32, "B": 21.32, "N": 13.19, "O": 44.17}, "method": "One cell of this glass, which learned potentials quenched from the melt and DFT then relaxed. One cell's values scatter about the glass's. Springs kept the hot anions from pairing. So fast a quench leaves more disorder than a real glass has, and the composition may really crystallise or unmix. VASP then calculated the cells in r²SCAN+rVV10 at one k-point, without spin. A cell counts as relaxed if no force is over 0.15 eV/Å. A learned potential proposes how the ions follow a strain or a field, and directions in which it slides are pinned. That can leave one cell's modulus a fifth too high. The moduli are Voigt's averages, an upper bound. Neighbours are counted within 1.32 times the cation's usual distance to its three nearest anions, and their means are over the cations. The mean bond length averages each kind of bond's median. The formation energy is from the elements' crystals and molecules, whose runs had their own cutoff and k-meshes, with no correction. The electrons' responses are plain r²SCAN's. The spectrum is of independent electrons on a finer mesh, with the empty bands raised by HSE06's shift. Tauc's line is fitted where α is 30,000 to 200,000 per cm, and no gap is given where it ends well below the cells' lowest transitions. The index is at 633 nm, from ε∞ in a finite field, with that spectrum's dispersion.", "check_against_measurements": {"summary": "Against measurements on dense films and bulk glasses of oxides and oxynitrides, this method's mean error, and its root-mean-square error in a change, were: density 1% low and 5% (45 cases); Young's modulus 18% low and 21% (29 cases); index 1% high and 3% (34 cases); dielectric constant κ 3% low and 37% (76 cases); Tauc gap 13% low and 23% (31 cases, and 1 with no value). Over amorphous materials of all sorts, they were 1% high and 2% for 50 bond lengths, and 1% high and 13% for 53 coordination numbers. No formation energy or thermal conductivity was compared.", "properties": {"density": {"bar": "met", "least_change_taken_as_resolved": "12%"}, "Young's modulus": {"bar": "missed, with an error in a change of 21% (23% among films), against a bar of 11% and 64% for predicting no change", "least_change_taken_as_resolved": "26%"}, "refractive index": {"bar": "missed, with an error in a change of 4.1% among films, against a bar of 3.5% and 19% for predicting no change", "least_change_taken_as_resolved": "7%"}, "dielectric constant κ": {"bar": "missed, with an error in a change of 37% (45% among films), against a bar of 15% and 90% for predicting no change", "least_change_taken_as_resolved": "57%"}, "Tauc gap": {"bar": "missed, with an error in a change of 23%, against a bar of 9% and 39% for predicting no change", "least_change_taken_as_resolved": "26%"}, "mean bond length": {"bar": "missed, with an error in a change of 2.7% among films, against a bar of 2% and 22% for predicting no change", "least_change_taken_as_resolved": "4%"}, "mean coordination number": {"bar": "missed, with an error in a change of 13% (15% among films), against a bar of 10% and 69% for predicting no change", "least_change_taken_as_resolved": "17%"}}}, "atoms_in_the_cell": {"Al": 21, "B": 22, "N": 13, "O": 45}, "density_g_per_cm3": 2.722, "youngs_modulus_gpa": 139.683, "mean_coordination": 3.767, "mean_bond_length_angstrom": 1.649, "formation_energy_ev_per_atom": -2.443, "static_dielectric_constant": 6.723, "refractive_index": 1.707, "tauc_gap_ev": 5.549, "bulk_modulus_gpa": 106.36, "shear_modulus_gpa": 54.516, "electronic_dielectric_constant": 2.862, "hse06_gap_between_levels_at_gamma_ev": 5.399, "failures": [], "structure_from_the_learned_potential": {"cubic_cell_side_angstrom": 10.137, "positions_angstrom": {"Al": [[2.444, 7.546, 3.446], [2.186, 6.357, 9.296], [0.25, 8.046, 7.353], [4.698, 6.452, 5.227], [6.039, 3.927, 1.009], [2.559, 9.42, 8.872], [6.965, 1.92, 9.079], [5.197, 6.677, 2.09], [7.301, 5.249, 3.6], [0.262, 0.898, 0.087], [1.939, 0.432, 3.885], [0.133, 3.518, 6.96], [7.792, 9.819, 4.341], [10.011, 8.87, 2.344], [7.129, 1.182, 1.869], [2.91, 4.376, 7.07], [8.367, 6.3, 1.234], [3.216, 8.962, 6.221], [8.786, 7.227, 4.628], [4.248, 2.325, 2.648], [6.741, 5.418, 8.593]], "B": [[8.041, 10.015, 7.459], [5.855, 7.617, 0.033], [1.563, 4.69, 3.491], [5.488, 9.93, 7.849], [2.632, 0.734, 1.33], [0.94, 4.829, 1.177], [0.114, 8.022, 9.955], [9.557, 1.374, 2.705], [6.56, 8.293, 6.368], [5.081, 2.075, 7.136], [3.612, 3.864, 4.622], [7.703, 2.055, 6.363], [9.834, 1.524, 5.107], [3.691, 8.472, 0.754], [0.912, 6.001, 5.347], [2.632, 2.168, 7.895], [9.693, 3.732, 9.646], [3.38, 4.608, 1.091], [5.832, 2.988, 5.018], [7.579, 4.525, 5.972], [5.062, 7.68, 7.871], [9.552, 5.738, 9.244]], "N": [[9.83, 4.887, 0.415], [0.33, 6.933, 8.901], [6.166, 2.193, 6.173], [9.641, 7.714, 1.025], [0.287, 1.269, 3.839], [5.523, 7.378, 6.517], [6.724, 9.432, 7.289], [1.455, 6.051, 4.012], [2.196, 5.277, 0.657], [4.605, 2.954, 4.29], [4.338, 9.057, 7.881], [5.687, 6.955, 8.936], [3.835, 2.699, 7.248]], "O": [[9.639, 2.404, 9.694], [6.785, 3.92, 4.697], [2.903, 7.844, 9.858], [0.35, 1.983, 6.158], [2.324, 0.98, 8.413], [5.635, 6.194, 3.722], [8.171, 6.094, 9.413], [8.234, 5.561, 5.22], [2.866, 0.19, 5.28], [1.035, 4.9, 6.165], [8.424, 6.516, 3.047], [8.464, 2.125, 2.583], [1.531, 8.98, 3.049], [6.718, 4.931, 6.965], [9.186, 8.85, 3.873], [6.543, 3.687, 9.445], [8.382, 1.18, 5.292], [9.158, 9.309, 7.341], [2.374, 3.727, 4.04], [1.885, 8.622, 7.333], [5.444, 1.161, 8.268], [8.01, 1.333, 7.666], [7.367, 0.866, 0.187], [0.128, 7.124, 5.783], [3.44, 7.689, 4.922], [6.707, 0.045, 3.101], [6.624, 7.125, 1.101], [9.705, 0.369, 1.678], [7.416, 8.299, 5.288], [3.114, 9.829, 0.602], [3.81, 4.928, 5.525], [4.701, 5.217, 1.097], [3.672, 7.646, 2.092], [0.633, 9.335, 9.6], [1.702, 3.252, 7.91], [0.815, 4.301, 2.433], [1.68, 1.509, 0.869], [3.175, 0.926, 2.619], [5.069, 8.641, 0.47], [8.409, 3.356, 6.368], [3.417, 3.366, 1.548], [5.767, 2.355, 1.752], [7.253, 4.77, 1.885], [9.577, 4.427, 8.401], [3.099, 5.809, 7.963]]}}, "structure_relaxed_by_dft": {"cubic_cell_side_angstrom": 10.134, "positions_angstrom": {"Al": [[2.446, 7.559, 3.456], [2.191, 6.358, 9.295], [0.248, 8.044, 7.352], [4.698, 6.455, 5.228], [6.026, 3.932, 1.012], [2.548, 9.428, 8.867], [6.955, 1.915, 9.083], [5.2, 6.704, 2.093], [7.302, 5.253, 3.597], [0.231, 0.891, 0.087], [1.943, 0.45, 3.886], [0.132, 3.51, 6.958], [7.794, 9.809, 4.346], [10.012, 8.865, 2.345], [7.133, 1.177, 1.865], [2.891, 4.387, 7.051], [8.356, 6.299, 1.235], [3.209, 8.977, 6.222], [8.783, 7.226, 4.633], [4.257, 2.322, 2.633], [6.735, 5.414, 8.594]], "B": [[8.032, 10.005, 7.47], [5.861, 7.617, 0.031], [1.568, 4.688, 3.498], [5.479, 9.923, 7.852], [2.619, 0.751, 1.318], [0.936, 4.818, 1.177], [0.119, 8.018, 9.955], [9.558, 1.38, 2.708], [6.561, 8.279, 6.38], [5.078, 2.083, 7.124], [3.622, 3.856, 4.615], [7.7, 2.044, 6.36], [9.835, 1.514, 5.116], [3.682, 8.479, 0.753], [0.922, 5.999, 5.344], [2.637, 2.175, 7.891], [9.683, 3.724, 9.633], [3.382, 4.617, 1.086], [5.839, 2.982, 5.005], [7.581, 4.519, 5.973], [5.045, 7.658, 7.876], [9.554, 5.734, 9.24]], "N": [[9.834, 4.874, 0.402], [0.336, 6.924, 8.895], [6.166, 2.187, 6.163], [9.64, 7.71, 1.021], [0.286, 1.282, 3.844], [5.531, 7.361, 6.529], [6.719, 9.418, 7.306], [1.474, 6.051, 4.017], [2.194, 5.274, 0.659], [4.616, 2.949, 4.275], [4.334, 9.045, 7.882], [5.669, 6.939, 8.947], [3.833, 2.716, 7.235]], "O": [[9.623, 2.395, 9.675], [6.794, 3.916, 4.686], [2.888, 7.851, 9.86], [0.354, 1.966, 6.175], [2.334, 0.983, 8.404], [5.635, 6.201, 3.72], [8.164, 6.091, 9.41], [8.228, 5.569, 5.227], [2.865, 0.212, 5.284], [1.042, 4.89, 6.157], [8.44, 6.509, 3.049], [8.465, 2.136, 2.575], [1.53, 8.992, 3.056], [6.721, 4.906, 6.975], [9.188, 8.844, 3.873], [6.531, 3.675, 9.446], [8.383, 1.152, 5.302], [9.151, 9.298, 7.351], [2.38, 3.71, 4.032], [1.879, 8.625, 7.326], [5.435, 1.167, 8.264], [7.998, 1.332, 7.671], [7.369, 0.845, 0.183], [0.127, 7.118, 5.786], [3.434, 7.697, 4.938], [6.703, 0.063, 3.115], [6.64, 7.139, 1.106], [9.699, 0.363, 1.684], [7.417, 8.298, 5.294], [3.12, 9.847, 0.59], [3.819, 4.925, 5.516], [4.703, 5.238, 1.111], [3.661, 7.653, 2.101], [0.637, 9.34, 9.597], [1.701, 3.258, 7.913], [0.811, 4.31, 2.441], [1.652, 1.513, 0.864], [3.161, 0.943, 2.611], [5.066, 8.635, 0.48], [8.419, 3.344, 6.347], [3.446, 3.362, 1.514], [5.781, 2.353, 1.749], [7.249, 4.777, 1.876], [9.567, 4.426, 8.383], [3.104, 5.818, 7.955]]}}, "run_times": ["melt and quench on the learned potential PET-MAD-S 1.6 (with VASP's single points, to correct its pressure), 6 runs (101 to 103 atoms): 6,240 to 7,419 s each on 4 vCPUs (AMD EPYC).", "r²SCAN+rVV10 relaxation in VASP, 6 runs (101 to 103 atoms): 210 to 374 s each on 16 vCPUs (AMD EPYC, Intel Xeon).", "r²SCAN response to a field in VASP, 4 runs (101 to 103 atoms): 415 to 1,169 s each on 16 vCPUs (AMD EPYC, Intel Xeon).", "r²SCAN+rVV10 force constants in VASP, 4 runs (101 to 103 atoms): 338 to 558 s each on 16 vCPUs (AMD EPYC, Intel Xeon).", "r²SCAN+rVV10 elastic constants in VASP, 6 runs (101 to 103 atoms): 557 to 773 s each on 16 vCPUs (AMD EPYC, Intel Xeon).", "HSE06 levels in VASP, 4 runs (101 to 103 atoms): 90 to 123 s each on 16 vCPUs (AMD EPYC, Intel Xeon).", "r²SCAN optical spectrum in VASP, 4 runs (101 to 103 atoms): 359 to 457 s each on 16 vCPUs (AMD EPYC, Intel Xeon)."]}